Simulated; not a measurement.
{"formula": "Eu2Co2GeC", "space_group": "Immm", "property": "Bader charges", "method": {"name": "r²SCAN, with Bader's analysis of the density", "program": "our DFT code", "known_error": "In our tests on over 100 crystals, our DFT code's and VASP's mean charges of an element differed by 0.01 e in the median, and by about 0.3 e at most, in perchlorates, where our DFT code's match a calculation with all the electrons."}, "notes": ["A Bader charge is not an oxidation state: in a salt it's usually smaller, and in an alloy it also counts how the atoms share the space.", "Our own script averages the atoms' charges, and gives any maximum of the density on a bond between two like atoms of a non-metal or metalloid to those atoms.", "Electrons between the atoms, as in an electride, count as an atom's unless the density has a maximum there.", "The remaining notes are on the crystal's structure and ground state.", "r²SCAN puts Eu's filled 4f levels too high, which narrows the gap of a compound of divalent Eu or closes it, and its volume can be 5% too small. It also binds trivalent Eu too weakly, by about 0.6 eV for each Eu atom beyond its usual error, in our test against measurement. r²SCAN puts the magnetic metals Cr, Fe and Co too low in energy beside many of their compounds, so one that has been made can seem unstable, most of all where that element is among its competing phases.", "A non-collinear magnetic order, of which none was calculated, may be lower.", "r²SCAN can give a metal moments that are too large, or that the real one lacks, and can choose the wrong order."], "caution": "The crystal's structure or ground state is in some doubt; see the notes after the results.", "values": {"mean_charges_e": {"Eu": 1.33, "Co": -0.29, "Ge": -0.73, "C": -1.35}, "mean_basin_volumes_Å3": {"Eu": 20.2, "Co": 16.2, "Ge": 23.7, "C": 13.6}}, "structure": {"cell": {"a": 4.041, "b": 6.013, "c": 9.057}, "sites": [["Eu", "4i", 0, 0, 0.3113], ["Co", "4g", 0, 0.2069, 0], ["Ge", "2b", 0, 0.5, 0.5], ["C", "2d", 0.5, 0, 0.5]], "relaxed_in": "r²SCAN", "starting_structure": "a calculated one, made by putting other elements into a structure from the Materials Project or the Crystallography Open Database and relaxing it with the learned potential PET-OMat"}, "ground_state": {"method": "r²SCAN", "program": "our DFT code", "energy_above_hull_meV_per_atom": 62, "magnetic_order": "antiferromagnetic"}, "notes_on_the_results": {"notes": ["The remaining notes are on the crystal's structure and ground state.", "In its magnetic order, a distortion shifts atoms by up to 0.03 Å, which is averaged out in the structure that is given."]}, "run_times": {"this_property": ["Our DFT code, r²SCAN single point with Bader charges (12 atoms, 512 k-points, spin-polarised): 1.9 min on 16 vCPUs (AMD EPYC)."]}}